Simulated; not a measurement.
{"formula": "C8H8O3", "space_group": "P-1", "property": "orbital make-up of the electronic states", "method": {"name": "r²SCAN+rVV10, with Löwdin's projections of the states", "program": "our DFT code", "known_error": "In our tests on 61 crystals, our DFT code and VASP agreed within 0.05 eV on a centre and 1 point on a share nine times in ten, but another choice of orbitals often changes a share by 10 to 60% of itself, and typically moves a centre by 0.1 eV, or by 0.3 for an early metal's d and 0.7 for a metal's p."}, "notes": ["Our DFT code projects the states on free atoms' orbitals, made orthogonal by Löwdin's method, and our own script averages over energy, so counts and shares are approximate.", "A shell's centre is the mean energy of the middle 80% of its filled states, over all its element's atoms, and its marks are the means around their 10% and 90% points. Its count includes its share of the bonds, so a formally empty shell has one too.", "Energies are from the valence-band top, and states are counted down to −12 eV. A shell may have gaps between its marks, so its centre is a mean and needn't be a level. Weight in a distant band can pull a mark far out, and the centre too.", "The shares of the highest filled and the lowest empty state are means over any states that are degenerate with them. Those within 0.3 eV can differ, since a flatter band nearby can outweigh that state.", "The rest of the states lies in shells that aren't named, such as most elements' outer s, or in no orbital, as between the atoms.", "The remaining notes are on the crystal's structure and ground state.", "In a crystal of molecules, the gap in r²SCAN+rVV10 was typically 35 to 45% narrower than by G₀W₀ in our tests."], "caution": "Some of these results are doubtful; see the notes after them.", "values": {"filled_shells": {"C 2p": {"electrons_per_atom": 2.7, "centre_eV": -4.97, "lower_mark_eV": -9.3, "upper_mark_eV": -1.1}, "H 1s": {"electrons_per_atom": 0.6, "centre_eV": -5.93, "lower_mark_eV": -10.6, "upper_mark_eV": -3.2}, "O 2p": {"electrons_per_atom": 4.6, "centre_eV": -5.0, "lower_mark_eV": -9.4, "upper_mark_eV": -2.0}}, "shares_within_0.3_eV_of_the_valence_band_top_percent": {"C 2p": 79, "O 2p": 20, "the rest": 1}, "shares_within_0.3_eV_of_the_conduction_band_bottom_percent": {"C 2p": 73, "O 2p": 20, "H 1s": 3, "the rest": 4}, "shares_of_the_highest_filled_state_percent": {"C 2p": 80, "O 2p": 19, "the rest": 1}, "shares_of_the_lowest_empty_state_percent": {"C 2p": 73, "O 2p": 20, "H 1s": 3, "the rest": 4}}, "structure": {"cell": {"a": 3.707, "b": 7.051, "c": 12.921, "alpha": 99.71, "beta": 92.8, "gamma": 90.51}, "sites": [["C", "2i", 0.0242, 0.1873, 0.2147], ["C", "2i", 0.0271, 0.9683, 0.3407], ["C", "2i", 0.1333, 0.1727, 0.7344], ["C", "2i", 0.1088, 0.1509, 0.3174], ["C", "2i", 0.1384, 0.957, 0.8605], ["C", "2i", 0.2155, 0.1374, 0.8367], ["C", "2i", 0.2817, 0.299, 0.3958], ["C", "2i", 0.3759, 0.2945, 0.9189], ["H", "2i", 0.0958, 0.9396, 0.4189], ["H", "2i", 0.1948, 0.3129, 0.7151], ["H", "2i", 0.1991, 0.9255, 0.9387], ["H", "2i", 0.2189, 0.4385, 0.2476], ["H", "2i", 0.266, 0.4336, 0.9088], ["H", "2i", 0.3279, 0.2701, 0.9983], ["H", "2i", 0.3324, 0.6944, 0.088], ["H", "2i", 0.464, 0.3669, 0.5386], ["O", "2i", 0.0997, 0.3568, 0.1858], ["O", "2i", 0.3493, 0.2541, 0.4893], ["O", "2i", 0.361, 0.4623, 0.3763]], "relaxed_in": "r²SCAN+rVV10", "starting_structure": "a measured one from the Crystallography Open Database"}, "ground_state": {"method": "r²SCAN+rVV10", "program": "our DFT code", "energy_above_hull_meV_per_atom": 148, "magnetic_order": "none"}, "notes_on_the_results": {"notes": ["What a shell has below the lowest energy that is counted, as in the 2s bands of N, O and F, is left out, so its count can be short. That limit may run through a band here, so the marks and centres of H 1s may depend on it.", "The remaining notes are on the crystal's structure and ground state.", "Its volume ends 8% smaller than in the measured structure from which it began. The calculation leaves out thermal and zero-point expansion."]}, "run_times": {"this_property": ["Our DFT code, r²SCAN+rVV10 single point with density of states (38 atoms, 84 k-points, 600-point k-mesh for the density of states): 69 s on 16 vCPUs (AMD EPYC)."]}}